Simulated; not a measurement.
{"formula": "Zr2TiPtN", "space_group": "P4/mmm", "property": "electric field gradients and quadrupole couplings", "method": {"name": "r²SCAN", "program": "dft", "known_error": "In our tests on 74 crystals, none a known magnet or with a U, 83 quadrupole couplings lay typically 10% from the measured ones, but small ones can be far off, and in four salts with nearly degenerate d orbitals Fe's Mössbauer splittings were mostly 1.6 to 3 times too large."}, "notes": ["The gradients are for atoms at rest. Vzz is the tensor's principal value of largest size. A coupling is the size of eQVzz/h, for the isotope's tabulated quadrupole moment Q (Stone, IAEA, INDC(NDS)-0833, 2021).", "Spin–orbit coupling is left out, which can move the gradients at and beside Pt. In our tests it moved some heavy elements' by next to nothing, and Bi's in Bi₂Se₃ by over half.", "The gradients are those of the magnetic state, whose order, uneven filling of the orbitals or slight distortion can give a site a gradient or an asymmetry that the structure's symmetry forbids. Where it makes a site's atoms differ, the largest is given. An NQR line leaves out the hyperfine field of that order, which would split it.", "The remaining notes are on the crystal's structure and ground state.", "r²SCAN can give a metal moments that are too large, or that the real one lacks, and can choose the wrong order."], "caution": "Some of these results are doubtful; see the notes after them.", "structure": {"cell": {"a": 4.447, "c": 4.046}, "sites": [["Zr", "2e", 0, 0.5, 0.5], ["Ti", "1a", 0, 0, 0], ["Pt", "1c", 0.5, 0.5, 0], ["N", "1b", 0, 0, 0.5]], "relaxed_in": "r²SCAN", "starting_structure": "a calculated one from the Alexandria database"}, "values": {"sites": {"Zr": {"Vzz_1e21_V_per_m2": -11.0, "asymmetry": 0.16, "isotope": "91Zr", "quadrupole_coupling_size_MHz": 46.7, "highest_NQR_line_MHz": 13.9}, "Ti": {"Vzz_1e21_V_per_m2": -10.0, "asymmetry": 0.0, "isotope": "49Ti", "quadrupole_coupling_size_MHz": 59.7, "highest_NQR_line_MHz": 12.8}, "Pt": {"Vzz_1e21_V_per_m2": null}, "N": {"Vzz_1e21_V_per_m2": -0.97, "asymmetry": 0.0, "Vzz_axis": "along c (towards a neighbouring Ti)", "isotope": "14N", "quadrupole_coupling_size_MHz": 0.48, "highest_NQR_line_MHz": 0.36}}}, "ground_state": {"method": "r²SCAN", "program": "dft", "energy_above_hull_meV_per_atom": 87, "magnetic_order": "ferromagnetic"}, "notes_on_the_results": {"notes": ["In 10²¹ V/m², Vzz comes out as +2.85 (asymmetry 0.00) at Pt. That isn't given as a value, since it's what is left of large parts that cancel, on which our codes have disagreed.", "By Löwdin's projections, N's p orbital along the axis of Vzz holds 1.44 electrons, and the two across it 1.41 each on average. These counts move charge from anions to cations, so they compare only between sites with like neighbours, and to about 0.03 electron. In our tests an imbalance of under 0.2 electron followed the gradient poorly.", "At Zr and Ti, a coarser mesh of k-points may change the gradient by up to a quarter, or by 0.04 × 10²¹ V/m² where it is small."]}, "run_times": {"this_property": ["r²SCAN single point with electric field gradients (5 atoms, 4,536 k-points, spin-polarised): 25 s on 16 vCPUs (AMD EPYC).", "r²SCAN single point with electric field gradients (5 atoms, 2,156 k-points, spin-polarised): 46 s on 4 vCPUs (AMD EPYC).", "r²SCAN single point (5 atoms, 1,024 k-points, spin-polarised): 45 s on 4 vCPUs (AMD EPYC).", "Together these used 13 vCPU-minutes."]}}